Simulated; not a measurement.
{"formula": "CaPt2Zn3", "space_group": "P6/mmm", "property": "electric field gradients and quadrupole couplings", "method": {"name": "r²SCAN", "program": "dft", "known_error": "These runs use's own PAW data, which differ from the ground state's."}, "notes": ["The gradients are for atoms at rest. Vzz is the tensor's principal value of largest size. A coupling is the size of eQVzz/h, for the isotope's tabulated quadrupole moment Q (Stone, IAEA, INDC(NDS)-0833, 2021).", "Spin–orbit coupling is left out, which can move the gradients at and beside Pt. In our tests it moved some heavy elements' by next to nothing, and Bi's in Bi₂Se₃ by over half.", "We haven't compared a gradient at Pt with measurement, so the known error doesn't cover it."], "caution": "Some of these results are doubtful; see the notes after them.", "structure": {"cell": {"a": 5.384, "c": 4.148}, "sites": [["Ca", "1a", 0, 0, 0], ["Pt", "2c", "1/3", "2/3", 0], ["Zn", "3g", 0.5, 0, 0.5]], "relaxed_in": "r²SCAN", "starting_structure": "a calculated one from the Open Quantum Materials Database"}, "values": {"sites": {"Ca": {"Vzz_1e21_V_per_m2": 6.68, "asymmetry": 0.0, "isotope": "43Ca", "quadrupole_coupling_size_MHz": 6.59, "highest_NQR_line_MHz": 1.41}, "Pt": {"Vzz_1e21_V_per_m2": 2.59, "asymmetry": 0.0, "Vzz_axis": "along c"}, "Zn": {"Vzz_1e21_V_per_m2": 9.57, "asymmetry": 0.46, "isotope": "67Zn", "quadrupole_coupling_size_MHz": 28.2, "highest_NQR_line_MHz": 8.15}}}, "ground_state": {"method": "r²SCAN", "program": "dft", "energy_above_hull_meV_per_atom": 24, "magnetic_order": "none"}, "notes_on_the_results": {"notes": ["By Löwdin's projections in the DFT code, Pt's d orbitals hold 9.33 electrons, and dxy + dx²−y² − (dxz + dyz)/2 − dz² is +0.07, with z along the axis of Vzz. These counts move charge from anions to cations, so they compare only between sites with like neighbours, and to about 0.03 electron. A positive imbalance makes Vzz more positive, but uneven p orbitals, which aren't counted, often outweigh it.", "The gradient at Pt is what is left of large parts that cancel.", "At Ca and Zn, a coarser mesh of k-points may change the gradient by up to a quarter, or by 0.04 × 10²¹ V/m² where it is small.", "The remaining notes are on the crystal's structure and ground state.", "The crystal lies 24 meV per atom above another structure of this formula, one built by analogy with a form of CaNi₂Zn₃, in space group P6/mmm too but with its atoms arranged differently."]}, "run_times": {"this_property": ["r²SCAN single point with electric field gradients (6 atoms, 4,500 k-points): 62 s on 4 vCPUs (Intel Xeon).", "r²SCAN single point with electric field gradients on a coarser k-mesh as a check (6 atoms, 2,160 k-points): 30 s on 4 vCPUs (Intel Xeon).", "r²SCAN single point (6 atoms, 972 k-points): 13 s on 4 vCPUs (AMD EPYC).", "Together these used 7.0 vCPU-minutes."]}}